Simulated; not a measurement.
{"series": "Guests making the same hops into vacancies of amorphous Ta₃₆Si₁₄N₅₀, in which only the guest changes", "guest": "Cu", "host": "amorphous Ta₃₆Si₁₄N₅₀", "what": "One Cu atom on a site of Ta, hopping into a vacancy of that site's element beside it. A real glass needn't diffuse by vacancies, which can close up, above all when it's warm.", "method": "Plane-wave PAW DFT in our DFT code, in neutral cells at the host's own lattice, with a Gaussian smearing of 0.1 eV and no vibrational terms. r²SCAN relaxed the atoms to about 0.025 eV/Å, and ran climbing-image elastic bands to 0.06, at the one k-point (¼, ¼, ¼) and without the program's default test that a top has only one unstable direction. Its energies are single points with a search for lower electronic states, on a shifted 2×2×2 mesh, with a smooth cutoff centred on 510 eV, and are extrapolated to no smearing. PBEsol and RPBE have the same structures, scaled to the host's volume in that functional, with no relaxation or search of their own, so a very low barrier can come out negative. They start from r²SCAN's state, or for a foreign guest from V to Ni afresh, with a moment on it.", "search": "The learned potential PET-MAD-S 1.6 tried 24 random vacancies, each with up to three of its nearest like atoms. 20 stayed open at both ends of a hop with a barrier, and each took its easiest such hop. r²SCAN ran 12 of them for the host's own atom, and these are among those that it confirmed. So they aren't a fair sample of all its sites, and probably favour that atom over a guest. A guest starts from that atom's band. The potential also relaxed three bowed paths for it, and r²SCAN ran the lowest that went another way, if that was about as low. Other neighbours' hops, and the vacancy's way back round the guest, weren't tried.", "definitions": "The substitution energy is that of exchanging a host atom for the guest, with both elements as reservoirs. It and the binding count from any lower state to which the host relaxed once its atom was put back (host_settled_by_eV). A vacancy's formation energy is against its own element too. The binding is positive where the guest makes the vacancy cheaper to form. The barrier is the path's top over its start. The activation over the host's own atom is the guest's barrier, less that atom's on the same hop and less the binding. An element's reference is its crystal, relaxed in each functional: face-centred cubic Cu; body-centred cubic Ta. A rate is (kT/h) exp(−barrier/kT), with that prefactor assumed, for a guest that is already at the start. It ignores the hop back, and so is no rate of diffusion. Neighbours lie within 0.45 Å of the sum of the two covalent radii. Charges and volumes are Bader's, and are null where the program warned of unstable basins at or beside the guest, and for Be, whose charges proved erratic. Moments are Hirshfeld's, and in a host that is otherwise no magnet a small one on the cell alone may be an artefact. atoms_near lists those within 3.6 Å of the guest, by their x, y and z from it in Å. band is at the one k-point, and gives each image's distance of the guest from its start in Å, and its energy in eV. Of the other bands, an unfinished one was usually stopped as too high, so its top is no saddle, and one to no well ends under 0.05 eV below its top. band's_warnings are the program's own codes. estimated_change_at_a_relaxed_volume_eV comes from the pressures and the bulk modulus, and isn't included in any value.", "lab_check": "This sort of host hasn't been checked. In metallic glasses, changes between guests in the main method's mean activation over the host's own atom missed those in measured activation energies of diffusion by 105% of their size.", "known_errors": "Sites differ, and one guest's barriers in one host scatter by a median 60% of their mean. A missed path leaves a barrier too high. Twice as many bowed paths from another seed moved 48 barriers by a mean of 0.000 eV (0.0% of their mean size). Going from the one k-point to the mesh moved 1309 barriers of voids and vacancies by a mean of 0.05 eV (5% of their mean size), and a 3×3×3 mesh then moved 16 voids' barriers by a mean of 0.02 eV (1% of their mean size). VASP's r²SCAN, on the same structures, differed from 23 barriers by a mean of 0.005 eV (0.5% of their mean size). The test of a top's order left 13 voids' barriers unchanged, 12 of them in metallic glasses. Three more, in trial cells of nitrides, gave no comparison, as the repeat found a lower start. No larger cell was tried.", "the_host": {"cells": "3 periodic cells with no surface, chosen from four or five for a low energy and no strong Bragg peak, though so small a cell can be partly ordered or demixed. Learned potentials quenched them from the melt (NEP89, under 1 GPa, at about 500 K/ps; PET-MAD-S 1.6 at about 200 K/ps), with springs to keep hot anions from pairing. The learned PET-MAD-S 1.6 annealed each briefly and kept whichever of 320 or more local disturbances, swaps of unlike atoms among them, lowered it, and r²SCAN relaxed it to about zero stress. Such a glass can still settle further, and a deposited film can be more porous, less pure or crystalline.", "atoms_in_a_cell": {"N": 56, "Si": 16, "Ta": 40}, "in_r²SCAN_without_spin": {"density_g_cm3": 10.23, "one_cell's_rough_bulk_modulus_GPa": 190, "states_at_the_Fermi_level_per_eV_and_atom": 0.2}}, "over_the_hops": {"on_Ta_sites": {"substitution_energy_eV": {"count": 1, "mean": {"r²SCAN": 1.51, "PBEsol": 1.79, "RPBE": 1.48}, "methods'_agreement_beyond_0.05_eV": {"on_each_member's_sign": {"agree": 1, "disagree": 0}}}, "activation_over_the_host's_own_atom_eV": null}}, "hops": [{"hop": 1, "cell": 2, "between_sites_of": "Ta", "no_binding": "The guest's places with and without the vacancy are 1.8 Å apart, so the difference between two sites would count as binding.", "doubts": ["At the start, the guest lies over 1 Å from its place in the hop of the host's own atom.", "Some of these results are doubtful; see the notes after them."], "substitution_energy_eV": {"r²SCAN": 1.51, "PBEsol": 1.79, "RPBE": 1.48}, "barrier_of_the_host's_own_atom_eV": {"r²SCAN": 1.01, "PBEsol": 0.99, "RPBE": 1.01}, "vacancy's_formation_energy_with_no_guest_eV": {"r²SCAN": 2.25, "PBEsol": 2.56, "RPBE": 1.8}, "barrier_in_VASP_on_the_same_structures_eV": {"r²SCAN": 0.07}, "host_settled_by_eV": {"r²SCAN": 0.38}, "in_r²SCAN": {"with_no_vacancy": {"distance_from_the_site_Å": 0.1, "neighbours": {"N": {"count": 4, "shortest_Å": 2.0, "mean_Å": 2.1}, "Ta": {"count": 6, "shortest_Å": 2.75, "mean_Å": 2.95}}, "charge_e": 0.57, "volume_Å³": 10.7, "moment_μB": 0.0}, "at_the_start": {"neighbours": {"N": {"count": 2, "shortest_Å": 1.88, "mean_Å": 1.9}, "Si": {"count": 1, "shortest_Å": 2.84, "mean_Å": 2.84}, "Ta": {"count": 3, "shortest_Å": 2.82, "mean_Å": 2.99}}, "charge_e": 0.68, "volume_Å³": 13.4, "moment_μB": 0.0, "atoms_near": "N -1.41 1.18 0.41; N 1.32 -1.35 -0.33; N 1.72 0.84 1.61; N -0.93 -2.44 0.49; Ta 2.77 -0.40 0.33; Si 0.42 -2.76 -0.51; Ta 2.01 2.08 -0.49; N -1.39 -1.12 -2.35; N -0.64 0.03 3.08; N 0.35 3.17 -0.22; Si -1.36 2.90 -0.02; Ta -3.11 0.65 -0.39; Si 0.79 0.92 3.10; Ta -2.49 0.38 2.51"}, "at_the_top": {"neighbours": {"N": {"count": 3, "shortest_Å": 1.9, "mean_Å": 2.05}, "Si": {"count": 1, "shortest_Å": 2.71, "mean_Å": 2.71}, "Ta": {"count": 5, "shortest_Å": 3.02, "mean_Å": 3.23}}, "charge_e": 0.72, "volume_Å³": 13.2, "moment_μB": 0.0, "atoms_near": "N -1.17 1.46 0.34; N 1.58 -1.06 -0.50; N -0.61 -2.17 0.30; N 2.02 1.11 1.41; Si 0.75 -2.51 -0.70; N -1.07 -0.86 -2.54; N -0.32 0.28 2.90; Ta -2.82 0.92 -0.57; Ta 3.06 -0.15 0.14; Ta -2.17 0.65 2.32; Si 1.11 1.18 2.91; Si -1.07 3.16 -0.19; Ta 2.32 2.35 -0.66; Ta -2.65 -2.13 0.63; N 0.64 3.39 -0.41"}, "moving_most_across_the_top": "the guest", "at_the_end": {"neighbours": {"N": {"count": 4, "shortest_Å": 1.91, "mean_Å": 2.12}, "Si": {"count": 1, "shortest_Å": 2.71, "mean_Å": 2.71}, "Ta": {"count": 3, "shortest_Å": 2.81, "mean_Å": 2.85}}, "charge_e": 0.69, "volume_Å³": 11.9, "moment_μB": 0.0}, "jump_Å": 1.09, "neighbours_left_behind": 2, "other_atoms_that_moved_over_1_Å": [], "band": [[0.0, 0.0], [0.1, 0.01], [0.3, 0.04], [0.4, 0.06], [0.6, 0.03], [0.8, -0.04], [0.9, -0.12], [1.0, -0.16], [1.1, -0.17]], "moved_with_spin": false, "rise_in_the_cell's_pressure_from_start_to_top_GPa": -0.05, "estimated_change_at_a_relaxed_volume_eV": {"barrier": 0.0}}, "notes_on_the_results": {"doubts": ["The host settled by 0.4 eV around this guest, so its cell is no longer quite the one that other guests met."]}}], "run_times": ["r²SCAN relaxations and elastic bands in our DFT code, for a hop into a vacancy, 2 runs (111 atoms): 35 to 48 s each on one H200.", "searches for lower electronic states, and single points in r²SCAN, PBEsol and RPBE, in our DFT code, 6 runs (111 to 112 atoms): 38 to 115 s each on one H200.", "a search for paths on the learned potential PET-MAD-S 1.6 (111 atoms): 335 s on 4 vCPUs (Intel Xeon).", "r²SCAN relaxations in our DFT code, of a guest on the host's site (112 atoms): 18 s on one H200.", "r²SCAN relaxation of an element's crystal in our DFT code, 2 runs (1 atoms): 9 to 11 s each on 8 vCPUs (AMD EPYC).", "PBEsol relaxation of an element's crystal in our DFT code, 2 runs (1 atoms): 7 to 8 s each on 8 vCPUs (AMD EPYC).", "RPBE relaxation of an element's crystal in our DFT code, 2 runs (1 atoms): 8 to 9 s each on 8 vCPUs (AMD EPYC).", "searches for lower electronic states, and single points in r²SCAN, PBEsol and RPBE, in our DFT code (112 atoms): 43 s on one H100."]}